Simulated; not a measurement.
{"material": "amorphous Al₈₆Ti₁₄ oxide", "nominal_atomic_percent": {"Al": 33.46, "O": 61.09, "Ti": 5.45}, "how_its_cells_were_made": "The learned potential PET-MAD-S 1.6 cooled 6 melts of about 102 atoms (starting temperature 3000 to 3500 K) at 66 to 78 K/ps, with its pressure corrected to DFT's, to 45% of their starting temperature, and then to 300 K in a few ps. VASP, in r²SCAN+rVV10 without spin, then relaxed each glass's atoms and volume at 0 K. Springs kept the hot anions from pairing. So fast a quench leaves more disorder than a real glass has, and the composition may really crystallise or unmix.", "cell": "Number 5 of 6. One cell's values scatter about the glass's.", "atoms_in_the_cell": {"Al": 34, "O": 63, "Ti": 6}, "structure": {"method": "A learned potential's quench, last relaxed in r²SCAN+rVV10 by our DFT code.", "cubic_cell_side_angstrom": 10.372, "positions_angstrom": {"Al": [[6.08, 3.0, 4.3], [2.64, 6.66, 2.12], [1.28, 7.01, 8.31], [5.47, 10.32, 4.37], [8.34, 8.98, 4.98], [8.62, 4.33, 10.28], [6.1, 2.65, 9.49], [1.94, 4.95, 6.72], [10.25, 7.62, 0.86], [4.77, 8.96, 1.36], [5.27, 2.0, 1.91], [8.17, 1.83, 0.76], [3.39, 1.18, 9.83], [5.68, 10.04, 8.8], [4.82, 3.26, 6.68], [1.18, 7.51, 5.06], [2.66, 8.72, 9.99], [9.94, 6.12, 3.07], [9.15, 2.86, 3.05], [7.2, 7.26, 2.69], [4.03, 5.59, 4.7], [2.95, 9.33, 3.92], [7.54, 6.37, 5.87], [0.38, 0.3, 0.53], [9.11, 9.93, 2.78], [2.25, 1.72, 2.26], [7.11, 1.03, 6.54], [1.79, 2.21, 7.41], [1.29, 3.67, 4.33], [0.79, 0.55, 4.73], [9.15, 1.23, 8.41], [0.9, 3.08, 10.04], [3.37, 4.73, 9.6], [6.15, 5.3, 8.52]], "O": [[7.85, 8.84, 3.29], [8.62, 1.98, 6.78], [4.6, 9.39, 3.06], [8.5, 3.48, 1.49], [9.9, 7.19, 8.07], [6.35, 6.12, 1.45], [1.16, 7.73, 9.99], [3.11, 3.45, 7.05], [4.56, 6.06, 8.87], [5.11, 4.26, 5.21], [8.12, 7.99, 6.36], [4.43, 9.65, 10.1], [1.98, 10.34, 10.3], [7.53, 5.59, 9.59], [7.88, 3.1, 4.34], [5.77, 1.99, 5.93], [5.11, 3.97, 10.32], [0.69, 3.68, 6.23], [4.09, 6.92, 5.92], [9.22, 0.75, 10.16], [6.96, 10.13, 5.33], [9.75, 9.98, 7.8], [1.73, 1.14, 6.05], [4.81, 9.32, 7.38], [6.29, 6.34, 7.12], [8.85, 8.15, 10.12], [6.98, 6.51, 4.24], [0.87, 6.52, 1.94], [9.96, 7.23, 4.41], [10.31, 4.49, 10.13], [2.07, 5.37, 8.49], [0.39, 2.16, 8.56], [6.43, 1.61, 0.69], [5.71, 1.4, 3.48], [9.66, 10.04, 4.48], [2.73, 8.28, 8.16], [3.19, 5.37, 0.87], [1.9, 0.28, 3.28], [4.99, 1.4, 8.96], [6.44, 8.46, 1.32], [8.72, 1.19, 2.35], [8.77, 6.76, 1.85], [2.79, 0.81, 8.11], [10.27, 9.33, 1.61], [3.94, 10.15, 5.24], [1.38, 6.63, 6.54], [4.13, 5.99, 3.02], [7.24, 0.37, 8.17], [2.64, 2.99, 9.68], [3.73, 1.47, 1.28], [2.38, 5.0, 4.94], [8.48, 4.94, 6.3], [2.36, 7.68, 3.7], [3.31, 8.01, 1.14], [5.55, 3.61, 2.63], [10.1, 4.45, 3.64], [7.94, 2.83, 9.48], [1.63, 9.19, 5.5], [0.86, 1.95, 1.13], [2.48, 3.07, 3.24], [6.55, 8.28, 8.97], [0.05, 2.2, 4.25], [5.93, 3.68, 7.96]], "Ti": [[2.89, 9.92, 6.81], [4.71, 7.43, 7.48], [9.19, 3.45, 5.75], [8.81, 8.51, 8.12], [4.96, 5.01, 1.6], [7.24, 7.38, 0.01]]}}, "density": {"method": "The volume that VASP's r²SCAN+rVV10 gave after the learned potential's quench.", "known_error": "It was 4% from the measured density (root mean square) in 45 oxide glasses and dense films.", "g_per_cm3": 3.29}, "thermal_conductivity": {"method": "Calculated by the harmonic theory of Allen and Feldman, in r²SCAN+rVV10 without spin, by our plane-wave PAW DFT code. That relaxed the cell's atoms again at its volume, to 0.003 eV/Å, and found its force constants by perturbation theory, at 500 eV and Γ. They were interpolated to 4×4×4 wavevectors, with the long-ranged forces of the Born charges. A mode's diffusivity sums its couplings to the others by the heat flux, and we gave that sum's delta function a Gaussian's standard deviation of 1.5 meV, which is four spacings of the lower half of the modes. The modes have Bose–Einstein statistics, and the structure is frozen at every temperature. Anharmonicity, the long free paths of sound waves, any electrons' heat and a film's interfaces are left out.", "known_error": "It usually reads low, and it failed its check on films. For about 55 bulk oxide glasses at room temperature, it gave a median 0.8 of the measured value, and 0.65 to 1.1 for eight in ten. About a quarter of those were measured as diffusivities, which we multiplied by our own heat capacities. For 19 oxide and nitride films the median was 0.8 too, but that range was 0.5 to 1.6, and it predicted the changes between one laboratory's films no better than assuming none. In–Zn and In–Ga–Zn oxides read 0.45 to 0.75, and no oxide of Hf or Zr could be checked. Other temperatures are nearly unchecked, and the cold values can be much lower still, as Si₃N₄'s was at 100 K.", "at_300_k_w_per_m_k": 1.45, "along_x_y_and_z_at_300_k_w_per_m_k": [1.41, 1.37, 1.57], "by_temperature_w_per_m_k": {"100 K": 0.563, "150 K": 0.887, "200 K": 1.13, "250 K": 1.32, "300 K": 1.45, "400 K": 1.63, "500 K": 1.73, "600 K": 1.79}}, "dielectric_response": {"method": "Perturbation theory in r²SCAN+rVV10 by our DFT code, on a shifted 2×2×2 mesh, with the ions' part from the harmonic modes at Γ. One soft mode can dominate that part in a cell.", "known_error": "These weren't themselves checked against measurements. In 356 oxide cells both constants were a median 2% above those of a method in VASP, whose static constant erred by about 25% against measured oxides. That one was 1.6 to 1.8 times too high for five of nine films with much La or Zr, and only 0.4 to 0.6 of the four highest measured constants, those of Nb₂O₅, SrTa₂O₆, LaLuO₃ and a bismuth borate.", "electronic_dielectric_constant": 3.18, "static_dielectric_constant": 10.5, "mean_born_charges_e": {"Al": 2.87, "O": -1.93, "Ti": 4.0}}, "run_times": ["r²SCAN+rVV10 relaxation, perturbation theory with a field and Allen–Feldman sums in our DFT code (103 atoms): 393 s on 16 vCPUs (AMD EPYC)."]}